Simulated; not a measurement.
{"reaction": "Cu(thd)2 → Cu(thd) + thd", "what": "Loss of thd from bis(2,2,6,6-tetramethyl-3,5-heptanedionato)copper as a radical, in the gas", "ligands": {"thd": "2,2,6,6-tetramethyl-3,5-heptanedionato"}, "about": "Each species is calculated as one uncharged molecule in vacuum, in its lowest form found, whatever its form in a real solid, liquid or vapour. Molecules are chosen to fill series, and some have never been made.", "series": ["Loss of thd from M(thd)2 as a radical, in the gas", "Loss of X from CuX2 as a radical, in the gas"], "method": {"program": "The DFT code, in Gaussian basis sets, with all electrons and scalar relativity (X2C).", "structures": "Shapes, conformers and spins were searched with the learned potential OrbMol-v2. The lowest few of each spin were then relaxed in PBE0-D3(BJ), which also gave the harmonic vibrations. That used x2c-TZVPPall on C and H, and the energies' basis on other atoms.", "energies": "Single points on those structures, each with a search for lower electronic states, in x2c-TZVPPall (quadruple zeta from K on) with added diffuse functions, and with no counterpoise correction. Open shells are unrestricted, and so is a singlet where that lowers it. Each species has the spin that is lowest in ωB97M-V, which is the main method. ωB97M(2) is a double hybrid. Its second-order term can fail badly for a partly filled d shell, above all in the first row.", "thermal_terms": "An ideal gas at 1 bar, of rigid rotors with PBE0-D3(BJ)'s unscaled harmonic vibrations. The entropy of modes under about 100 cm⁻¹ is damped by Grimme's formula. Only one conformer counts, so entropies and free energies of floppy molecules are rough. All the methods share these terms, and the spin–orbit shift.", "charges_and_bond_orders": "Intrinsic charges and spin populations come from the DFT code's own form of intrinsic atomic orbitals, and bond orders are Wiberg–Mayer indices in similar orbitals.", "spin_orbit_coupling": "Only degenerate radicals' first-order lowering is counted, from their PBE0 orbitals, or for a free atom from the DFT code's built-in PBE atom."}, "check_against_measurements": "This reaction counts as unchecked, as the check had too few cases like it. On 30 measured transition metals' bond enthalpies (nearly all to F, Cl or methyl, and none of them to Zr or Hf), ωB97M-V is off by a mean of 18 kJ/mol (4.8%), and passes the marks that were set beforehand.", "check_of_the_search": "Of 139 random reactions that were searched again, with 2.5 times the effort and other random starts, 0 of 263 species and 2 of 32 saddles came out over 4 kJ/mol lower. The largest fall in a barrier was 41 kJ/mol (13%). The reaction enthalpies moved by a mean of 0.1 kJ/mol (0.04%). That leaves out 1 whose repeat hadn't ended.", "products_less_reactants": {"enthalpy_at_298_K_kJ_per_mol": {"ωB97M-V": 313.9, "PBE0-D3(BJ)": 324.8, "r²SCAN-D4": 349.1, "ωB97M(2)": 294.8}, "agreement": "The 4 values agree on its sign. They span 54 kJ/mol, or 17% of ωB97M-V's.", "its_parts_kJ_per_mol": {"ωB97M-V electronic energy": 325.7, "spin–orbit shift": 0.0, "PBE0-D3(BJ) zero-point energy": -12.9, "heating to 298 K": 1.1}, "PBE0-D3(BJ)_entropy_at_298_K_J_per_mol_K": 227, "ωB97M-V_Gibbs_energy_at_1_bar_kJ_per_mol": {"298 K": 246, "500 K": 197, "700 K": 149}, "D3(BJ)_dispersion's_part_of_PBE0's_value_kJ_per_mol": 16.2}, "the_broken_bond_in_PBE0-D3(BJ)": {"ligand": "thd", "binds": "by 2 of its 2 possible donor atoms", "distances_Å": {"Cu–O": [1.903, 1.903]}, "sum_of_those_bonds'_orders": 0.58, "ligand's_intrinsic_charge_e": -0.64, "ligand's_Bader_charge_e": -0.63, "electronic_energy_to_part_the_unrelaxed_fragments_kJ_per_mol": 409, "their_relaxation_afterwards_kJ_per_mol": {"the rest": -26, "the ligand": -47}}, "ceilings_on_the_rate": {"method": "A rough ceiling, as no path was searched: the equilibrium constant, times the rate at which the two products would rejoin if every collision of hard spheres 5 Å across did so, and at most kT/h. A barrier to rejoining, a change of spin or the need to line up makes the real rate lower, perhaps by powers of ten. It's the forward rate alone, in the high-pressure limit, so a small molecule at a reactor's pressure can be far slower, and a surface far faster. The rates aren't checked against measurements, and an error of 10 kJ/mol changes one 8-fold at 300 °C. The methods share their entropies, whose error can be tenfold too, and isn't in the spread.", "200 °C": {"log10_of_the_rate_per_s": {"ωB97M-V": -12.9, "PBE0-D3(BJ)": -14.1, "r²SCAN-D4": -16.8, "ωB97M(2)": -10.8}, "spread_across_methods_in_powers_of_ten": 6.0, "in_ωB97M-V": {"set_by": "the products' parting", "ΔH_kJ_per_mol": 313, "log10_of_the_prefactor_of_exp(−ΔH/RT)_per_s": 21.6}}, "300 °C": {"log10_of_the_rate_per_s": {"ωB97M-V": -6.8, "PBE0-D3(BJ)": -7.8, "r²SCAN-D4": -10.0, "ωB97M(2)": -5.1}, "spread_across_methods_in_powers_of_ten": 4.9, "in_ωB97M-V": {"set_by": "the products' parting", "ΔH_kJ_per_mol": 312, "log10_of_the_prefactor_of_exp(−ΔH/RT)_per_s": 21.6}}, "400 °C": {"log10_of_the_rate_per_s": {"ωB97M-V": -2.6, "PBE0-D3(BJ)": -3.4, "r²SCAN-D4": -5.3, "ωB97M(2)": -1.1}, "spread_across_methods_in_powers_of_ten": 4.2, "in_ωB97M-V": {"set_by": "the products' parting", "ΔH_kJ_per_mol": 311, "log10_of_the_prefactor_of_exp(−ΔH/RT)_per_s": 21.6}}}, "species": [{"species": "Cu(thd)2", "name": "bis(2,2,6,6-tetramethyl-3,5-heptanedionato)copper", "formula": "C22H38CuO4", "spin": "doublet", "⟨S²⟩_in_ωB97M-V": 0.753, "starts_relaxed": {"by the learned potential": 48, "by DFT, until clearly higher": 2}, "in_PBE0-D3(BJ)": {"bonds_to_the_centre": [{"ligand": "thd", "count": 2, "binds": "by 2 of its 2 possible donor atoms", "distances_Å": {"Cu–O": [1.903, 1.903]}, "sum_of_those_bonds'_orders": 0.58, "ligand's_intrinsic_charge_e": -0.64}], "angles_degrees": {"O–Cu–O": [88, 92, 180]}, "centre's_charge_e": {"intrinsic": 1.28, "Bader": 1.25}, "centre's_intrinsic_spin_population": 0.68, "dipole_moment_D": 0.01, "highest_filled_level_eV": -6.34, "orbital_gap_eV": 4.81, "zero_point_energy_kJ_per_mol": 1485.2, "entropy_at_298_K_J_per_mol_K": 818, "strongest_harmonic_infrared_bands_[cm⁻¹,km/mol]": [[1498, 659], [1569, 1018], [1631, 1131], [3047, 309], [3121, 310]], "atoms_Å": "Cu 0.000 0.000 0.000; C -4.157 0.667 1.870; C -3.954 -0.717 1.248; C -3.570 -1.716 2.343; C -5.247 -1.168 0.583; C -2.771 -0.616 0.285; O -1.693 -0.247 0.834; C -2.912 -0.914 -1.071; C -1.865 -0.835 -1.991; C -2.077 -1.172 -3.467; C -1.705 0.071 -4.279; C -3.504 -1.586 -3.801; C -1.121 -2.316 -3.818; O -0.681 -0.491 -1.708; H -3.245 1.006 2.358; H -4.959 0.626 2.610; H -4.435 1.401 1.109; H -4.368 -1.774 3.087; H -3.421 -2.715 1.928; H -2.650 -1.408 2.838; H -5.569 -0.472 -0.193; H -5.151 -2.161 0.140; H -6.039 -1.216 1.333; H -3.879 -1.219 -1.427; H -2.374 0.904 -4.050; H -1.787 -0.146 -5.346; H -0.683 0.380 -4.061; H -3.573 -1.809 -4.868; H -4.219 -0.790 -3.583; H -3.805 -2.482 -3.256; H -0.092 -2.038 -3.594; H -1.199 -2.550 -4.882; H -1.365 -3.218 -3.253; C 3.584 1.735 -2.320; C 3.956 0.710 -1.245; C 4.141 -0.664 -1.894; C 5.256 1.131 -0.574; C 2.773 0.607 -0.283; O 1.692 0.250 -0.835; C 2.917 0.893 1.076; C 1.869 0.817 1.995; C 2.083 1.143 3.473; C 3.512 1.546 3.809; C 1.703 -0.103 4.277; C 1.134 2.290 3.832; O 0.682 0.484 1.710; H 3.447 2.727 -1.884; H 4.382 1.798 -3.063; H 2.660 1.448 -2.820; H 3.224 -0.982 -2.388; H 4.942 -0.619 -2.635; H 4.411 -1.417 -1.150; H 5.568 0.417 0.191; H 6.049 1.179 -1.323; H 5.176 2.118 -0.115; H 3.886 1.188 1.434; H 3.583 1.762 4.877; H 4.223 0.747 3.586; H 3.820 2.444 3.269; H 2.367 -0.938 4.043; H 0.680 -0.404 4.057; H 1.787 0.107 5.346; H 1.214 2.517 4.897; H 1.384 3.195 3.273; H 0.103 2.020 3.607"}}, {"species": "Cu(thd)", "name": "(2,2,6,6-tetramethyl-3,5-heptanedionato)copper", "formula": "C11H19CuO2", "spin": "singlet", "spins_tried": ["singlet", "triplet"], "starts_relaxed": {"by the learned potential": 42, "by DFT, until clearly higher": 3}, "in_PBE0-D3(BJ)": {"bonds_to_the_centre": [{"ligand": "thd", "count": 1, "binds": "by 2 of its 2 possible donor atoms", "distances_Å": {"Cu–O": [1.872, 1.873]}, "sum_of_those_bonds'_orders": 0.59, "ligand's_intrinsic_charge_e": -0.72}], "angles_degrees": {"O–Cu–O": [114]}, "centre's_charge_e": {"intrinsic": 0.71, "Bader": 0.69}, "dipole_moment_D": 0.56, "highest_filled_level_eV": -5.82, "orbital_gap_eV": 4.56, "zero_point_energy_kJ_per_mol": 741.5, "entropy_at_298_K_J_per_mol_K": 523, "strongest_harmonic_infrared_bands_[cm⁻¹,km/mol]": [[1450, 551], [1552, 426], [1589, 342], [3046, 150], [3119, 170]], "atoms_Å": "Cu 0.000 0.000 0.000; C 4.355 1.293 0.231; C 4.042 -0.196 0.061; C 4.286 -0.605 -1.394; C 4.966 -1.003 0.964; C 2.547 -0.386 0.346; O 1.799 0.300 -0.425; C 2.138 -1.253 1.377; C 0.860 -1.611 1.849; C 0.729 -2.602 3.013; C -0.098 -3.790 2.512; C 2.055 -3.116 3.558; C -0.030 -1.891 4.137; O -0.265 -1.199 1.414; H 5.400 1.484 -0.024; H 4.195 1.611 1.264; H 3.721 1.896 -0.417; H 4.076 -1.667 -1.543; H 3.651 -0.031 -2.067; H 5.331 -0.426 -1.659; H 6.002 -0.801 0.685; H 4.802 -2.077 0.863; H 4.850 -0.731 2.015; H 2.948 -1.729 1.899; H 0.424 -4.320 1.712; H -1.062 -3.455 2.131; H -0.268 -4.493 3.330; H 1.857 -3.810 4.378; H 2.675 -2.309 3.953; H 2.627 -3.656 2.801; H 0.540 -1.041 4.518; H -0.993 -1.527 3.781; H -0.201 -2.583 4.964"}}, {"species": "thd", "name": "the neutral radical of the 2,2,6,6-tetramethyl-3,5-heptanedionato ligand", "formula": "C11H19O2", "smiles": "CC(C)(C)C(=O)C=C([O])C(C)(C)C", "spin": "doublet", "⟨S²⟩_in_ωB97M-V": 0.768}], "run_times": ["search over shapes, conformers and spins, with the learned potential OrbMol-v2, 3 runs (32 to 65 atoms): 176 to 901 s each on 4 vCPUs (AMD EPYC).", "PBE0-D3(BJ) relaxations and vibrations, in the DFT code (65 atoms): 128 s on one H200.", "single points in four functionals, with PBE0's charges and bond orders, in the DFT code (65 atoms): 62 s on one H200.", "PBE0-D3(BJ) relaxations and vibrations, in the DFT code, 2 runs (32 to 33 atoms): 229 to 652 s each on 16 vCPUs (AMD EPYC).", "single points in four functionals, with PBE0's charges and bond orders, in the DFT code, 2 runs (32 to 33 atoms): 104 to 675 s each on 16 vCPUs (AMD EPYC).", "PBE0-D3(BJ) single points of the two unrelaxed fragments, in the DFT code (33 atoms): 69 s on 16 vCPUs (AMD EPYC)."]}